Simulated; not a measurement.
{"formula": "Ti3NiAl2N", "space_group": "Fd-3m", "property": "surface energy and work function", "of": {"face": "(1 1 0)", "terminations": ["Ti2NiAl2N, with Al at 1.32 Å beneath it as cut", "Al, with 2 Ti at 0.16 Å beneath it as cut"]}, "method": {"name": "r²SCAN on a slab", "program": "dft", "known_error": "In our r²SCAN tests, work functions were 0.2 eV too low on average and up to 0.7 (37 faces of 16 crystals), and five elements' mean surface energies within 21% of measurement; compounds' are untested."}, "notes": ["The slab has no spin, so any moment that Ni would take up at the face is left out.", "The surface stress is rough: in our test on one face of a metal, it went from 0.8 to 1.9 N/m with the mesh and the thickness.", "The cut breaks 22.1 Ti–Ti (2.97 to 3.01 Å), 13.2 Ti–Al (2.69 to 2.94 Å), 8.8 Ni–Al (2.44 Å), 6.6 Al–Al (2.64 Å), 6.6 Ti–N (2.11 Å) and 6.6 Ti–Ni (2.93 Å) bonds per nm², for the two new faces together.", "The slab's two sides differ, so its energy and stress are their means, and any pair of numbers is in the order of the terminations.", "The slab is bare and stoichiometric. A learned potential (PET-OMat) chose its cut and starting positions, from which r²SCAN relaxed it, with its middle held. A reconstruction may have been missed, and no other thickness was tried."], "values": {"mean_surface_energy_J_per_m2": 2.42, "work_function_eV": [3.95, 3.74], "mean_tensile_surface_stress_averaged_over_directions_N_per_m": 1.7, "outer_atoms_move_out_from_slab_middle_A": [{"Al": 0.11, "Ti": {"least": -0.18, "greatest": -0.03}, "N": -0.21, "Ni": -0.23}, {"Al": 0.05}]}, "structure": {"origin_choice": 2, "cell": {"a": 11.318}, "sites": [["Ti", "48f", 0.4397, 0.125, 0.125], ["Ni", "16c", 0, 0, 0], ["Al", "32e", 0.2074, 0.2074, 0.2074], ["N", "16d", 0.5, 0.5, 0.5]], "relaxed_in": "r²SCAN", "starting_structure": "a measured one from the Crystallography Open Database", "slab": {"atoms": 84, "thickness_A": 12.0, "surface_cell": {"a": 8.0, "b": 11.32, "gamma": 90.0}}}, "ground_state": {"method": "r²SCAN", "program": "dft", "energy_above_hull_meV_per_atom": 0, "magnetic_order": "none"}, "notes_on_the_results": {"notes": ["Another cut of this face gives 2.47 J/m², as the mean of its two sides."]}, "run_times": {"this_property": ["The learned potential PET-OMat, first guess at the structure, which DFT may not use (28 atoms): 11 s on 4 vCPUs (AMD EPYC).", "The learned potential PET-OMat, screening and relaxations of candidate slabs, 4 runs: from 78 s (at most 112 atoms, 1 face) to 3.5 min (at most 112 atoms, 5 faces) on 16 vCPUs, summing to 7.8 min.", "r²SCAN relaxation in a fixed cell (56 atoms, 25 k-points, cell with vacuum, 5 steps): 4.5 min on 4 vCPUs (Intel Xeon Platinum 8259CL).", "r²SCAN relaxation in a fixed cell, 4 runs (cell with vacuum): from 46 s (56 atoms, 25 k-points, 5 steps) to 3.6 min (84 atoms, 20 k-points, 5 steps) on 16 vCPUs (Intel Xeon), summing to 7.7 min.", "r²SCAN single point, 3 runs: from 1.9 min (56 atoms, 49 k-points, cell with vacuum) to 9.0 min (28 atoms, 595 k-points) on 4 vCPUs (Intel Xeon), summing to 13 min.", "r²SCAN single point, 5 runs: from 56 s (56 atoms, 49 k-points, cell with vacuum) to 2.3 min (84 atoms, 35 k-points, cell with vacuum) on 16 vCPUs (Intel Xeon), summing to 7.0 min.", "Together these used 7.2 vCPU-hours.", "These runs were for 5 cuts of its faces together."]}}